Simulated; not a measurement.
{"material": "amorphous SiO₂/largely crystalline HfO₂ with an oxide layer of 50% Dy and 50% Zr, at 10.9×10¹⁴ cations/cm²", "family": "thinner and thicker dipole layers between amorphous silica and largely crystalline hafnia", "design": {"dopant": "Dy", "codopant": "Zr", "share": 50, "cations": 12}, "added_cations_1e14_per_cm2": {"Dy": 5.44, "Zr": 5.44}, "method": "Learned potentials made this structure. NEP89 quenched the two films, and PET-MAD relaxed them, and then, with every mass set to 25 u, melted the middle of the stack at 5000 K, held it at 3200 K for 4.5 ps, cooled it to 1400 K in 9 ps and then to 100 K, and relaxed it. r²SCAN in our DFT code at 500 eV (PAW, Γ point, dipole correction) then relaxed it for up to 12 steps, towards 0.12 eV/Å. Atoms tagged 0 stayed where the potentials put them, and those tagged 2 moved as one body. The undoped stacks' and crystalline oxides' values were calculated beforehand in our DFT code, with the same PAW files. A threshold shift is the vacuum step of a blank, which is the same stack with a layer of HfO₂, less this stack's. The learned potential is poor for open 4f shells, so it melted Y in place of Dy, and only the DFT relaxation tells the two apart. There Dy is trivalent, with its 4f electrons held in the core, so their levels are left out of the gap. The blank's layer has as many cations as this one. What HSE06 adds to the blank is taken from a blank with eight. No cell was tested for whether bonds still join the silica to the hafnia.", "check_against_measurements": "At this dose the method failed its check. With La, Al and Y, mean shifts from the blank were 0.37 V off, where predicting no shift gives 0.29, though the three came out in the measured order. From the stack with no layer, which wasn't the check's zero, they were 0.20 V off. The measured values were interpolated or scaled from other doses, and the other elements and quantities are unchecked at this one. Measured with Dy alone, in other stacks: about −0.25 V from a 1 nm cap, of which an unknown share reached the interface (Van Elshocht et al., Journal of Vacuum Science and Technology B 27, 209, 2009). No measured shift was compared for Zr.", "limits": "There is no silicon channel, gate metal or fixed charge, and the layer was put at the interface by hand. The potentials have no explicit long-range electrostatics. PET-MAD's energies favour large dipoles more than r²SCAN's do, so it probably exaggerates differences between layers. The slab's free faces can set its gap. The melt's height is fixed by an assumed volume for each oxide, which the added thickness mostly repeats.", "note": "This is one small glass. Its step scatters from glass to glass by 0.6 to 1.2 V, depending on the layer, so only the mean of many is a prediction. A state's shares are as our DFT code divides it among the atoms, and another division would give other shares.", "caution": "Some of these results are doubtful; see the notes after them.", "zero_of_the_shifts": "The blank only adds HfO₂ to HfO₂, which should shift nothing, yet its vacuum step lies 0.41 ± 0.05 V from that of the stack with no layer, for an unknown cause. So the zero of these shifts is unsure by about that much, and those from the blank were mostly more negative than the measured ones. This layer's mean shift is negative from the blank and positive from the stack with no layer, so the calculation doesn't show which way it moves a threshold.", "threshold_shift_of_all_cells_V": {"mean": -0.297, "standard_error": 0.068, "cells": 128, "mean_from_the_stack_with_no_layer": 0.113}, "r2SCAN": {"vacuum_step_hafnia_less_silica_eV": 0.656, "slab_gap_eV": 3.119, "highest_filled_state_shares": {"O": 0.95, "Si": 0.0, "Hf": 0.05, "Zr": 0.0, "Dy": 0.0}, "lowest_empty_state_shares": {"O": 0.62, "Si": 0.09, "Hf": 0.02, "Zr": 0.08, "Dy": 0.18}, "threshold_shift_V": -2.512, "largest_force_left_eV_per_angstrom": 0.067, "dopants": {"Dy": {"effective_coordination_number": 5.24, "oxygen_bond_angstrom": 2.27, "share_of_its_oxygens_on_Si": 0.32, "share_of_its_oxygens_on_Hf": 0.5}, "Zr": {"effective_coordination_number": 5.06, "oxygen_bond_angstrom": 2.053, "share_of_its_oxygens_on_Si": 0.25, "share_of_its_oxygens_on_Hf": 0.58}}, "Si_O_Si_bridges": 42, "oxygens_on_one_Si": 12, "O_O_bonds": 0}, "structure_from_the_learned_potentials": {"cell_angstrom": [10.5, 10.5, 31.0], "elements": "O O Si O O Si O Si Si O O O Si O O O O O O O O O O Si O O O O O Si Si O Si Si O O O O Si O O O O Si Si O Si Si Si O O Si Si O Si O O O Si O O O Si O Si O O Si O O O Si O O Hf O O O Hf O Hf O O O O O O Hf O O Hf O O O O O Hf O Hf O Hf O Hf O Hf Hf O Hf Hf Hf O Hf O O Hf O O Hf O Hf O Hf O O O O O O O O Hf Hf O Hf O O O O Hf O Hf O O O O Zr O O Zr O O Dy O O O Dy O O O O O Zr Dy O O Zr Dy Dy O O O Zr Dy O O Zr O", "tags": "101110010000011110111100011001100101111000100010100000101101001000011010121221211211122112111121122211222212222121212122112212211112111222211212111111111111111111111111111111111", "positions_angstrom": [[6.494, 6.745, 11.087], [4.267, 9.809, 8.911], [1.68, 1.13, 11.609], [8.72, 0.428, 12.843], [0.582, 2.077, 10.859], [1.011, 0.326, 6.864], [6.202, 9.382, 6.991], [7.392, 9.979, 12.836], [4.406, 6.244, 7.332], [1.91, 1.123, 5.762], [3.037, 5.492, 7.723], [6.726, 3.792, 5.303], [10.164, 8.204, 6.751], [1.153, 6.473, 10.086], [6.008, 0.361, 12.985], [1.019, 10.352, 12.286], [9.638, 4.2, 10.466], [7.624, 4.59, 7.721], [2.392, 8.654, 10.23], [7.55, 9.071, 11.515], [2.329, 2.068, 12.818], [2.778, 0.717, 10.501], [8.337, 10.475, 7.981], [10.288, 6.881, 9.292], [7.386, 8.302, 9.03], [1.728, 3.942, 9.436], [7.334, 9.038, 14.176], [5.408, 3.419, 7.585], [9.9, 5.67, 8.287], [2.344, 7.198, 10.943], [5.151, 6.351, 11.953], [10.489, 1.35, 7.569], [3.357, 1.663, 6.289], [0.692, 3.706, 10.644], [8.288, 2.269, 6.649], [1.183, 4.27, 12.112], [3.814, 6.476, 10.981], [9.319, 4.09, 15.825], [7.628, 7.785, 10.536], [9.252, 4.658, 5.799], [2.946, 2.609, 7.57], [0.332, 9.541, 6.138], [4.979, 7.305, 13.274], [2.288, 4.052, 7.898], [7.985, 3.82, 6.331], [8.599, 2.178, 9.285], [8.286, 3.314, 10.357], [4.647, 9.438, 7.37], [2.768, 9.992, 9.435], [0.233, 6.815, 6.116], [1.908, 10.267, 8.088], [6.268, 4.406, 8.574], [8.918, 1.454, 7.888], [4.84, 5.424, 5.967], [1.253, 3.214, 13.364], [10.433, 8.205, 8.365], [1.86, 7.361, 12.468], [6.793, 3.936, 10.033], [7.622, 9.087, 7.644], [9.122, 7.119, 10.432], [4.16, 0.255, 6.517], [5.475, 5.844, 8.541], [8.79, 2.007, 13.095], [4.175, 7.852, 7.123], [10.364, 5.351, 6.754], [8.543, 8.26, 6.592], [1.026, 4.237, 6.897], [8.403, 5.268, 16.444], [5.293, 4.859, 12.655], [4.233, 2.712, 5.373], [7.989, 2.745, 11.862], [5.255, 3.833, 5.988], [0.23, 6.268, 20.052], [6.658, 0.726, 25.637], [0.788, 2.495, 21.263], [6.661, 4.225, 25.647], [1.407, 0.724, 25.637], [0.192, 9.065, 19.671], [2.703, 9.466, 25.268], [10.068, 8.417, 14.358], [5.297, 5.81, 21.099], [9.428, 2.473, 23.878], [2.792, 10.366, 20.763], [8.838, 0.26, 16.028], [10.162, 2.117, 17.3], [9.1, 7.725, 25.689], [6.706, 5.972, 23.685], [1.553, 6.1, 21.611], [5.248, 7.647, 21.958], [6.703, 9.475, 23.68], [8.883, 7.146, 20.892], [0.182, 0.712, 22.028], [0.59, 4.343, 22.052], [7.467, 5.593, 20.866], [6.707, 2.482, 23.683], [3.21, 5.413, 20.731], [7.822, 3.836, 19.855], [1.455, 5.97, 23.685], [2.705, 2.469, 25.271], [6.659, 7.727, 25.638], [1.107, 9.433, 21.428], [8.277, 8.902, 21.42], [7.954, 9.472, 25.263], [4.175, 9.468, 23.878], [0.041, 0.723, 24.163], [7.956, 2.471, 25.267], [7.037, 2.171, 20.681], [7.955, 5.972, 25.27], [2.704, 5.967, 25.273], [0.04, 7.722, 24.164], [3.848, 7.719, 25.695], [4.947, 2.463, 20.936], [3.853, 4.218, 25.697], [5.17, 4.089, 22.092], [5.289, 7.72, 24.167], [0.113, 7.667, 22.086], [4.178, 5.97, 23.884], [6.039, 10.471, 17.939], [1.407, 7.719, 25.64], [0.044, 4.223, 24.168], [4.022, 9.627, 18.648], [7.323, 0.046, 20.962], [9.1, 0.72, 25.688], [9.426, 9.474, 23.872], [7.018, 5.764, 15.736], [3.848, 0.714, 25.69], [1.458, 2.479, 23.684], [2.839, 2.504, 20.66], [8.252, 0.302, 19.089], [5.338, 0.505, 21.74], [2.767, 1.038, 19.03], [5.294, 4.222, 24.171], [4.646, 7.69, 16.148], [4.327, 8.981, 20.69], [4.791, 1.544, 19.001], [4.18, 2.472, 23.884], [1.453, 9.47, 23.681], [9.103, 4.221, 25.691], [5.289, 0.72, 24.165], [2.571, 7.938, 21.248], [8.71, 8.754, 15.766], [1.41, 4.222, 25.646], [0.949, 5.26, 17.622], [9.428, 5.972, 23.881], [4.771, 10.487, 16.354], [0.993, 3.54, 16.742], [5.071, 3.402, 15.091], [7.727, 2.396, 14.276], [10.128, 0.136, 18.325], [2.734, 9.222, 14.817], [6.163, 9.488, 19.776], [3.06, 5.742, 18.556], [10.184, 8.933, 17.168], [9.6, 3.216, 20.271], [4.599, 5.267, 17.144], [4.983, 5.666, 14.954], [0.812, 1.291, 19.557], [2.089, 7.588, 17.858], [7.873, 4.656, 17.9], [6.993, 8.881, 17.025], [2.682, 2.93, 17.698], [8.413, 2.144, 16.234], [5.71, 2.711, 13.259], [6.779, 1.855, 17.279], [4.856, 7.028, 19.425], [0.004, 7.195, 18.209], [6.304, 6.932, 17.793], [4.933, 3.139, 17.334], [5.554, 4.086, 19.561], [8.521, 7.297, 18.984], [10.26, 2.502, 13.5], [3.05, 9.087, 16.914], [5.09, 9.18, 14.56], [9.202, 6.687, 16.54], [1.654, 3.754, 14.811], [1.238, 8.861, 13.55], [1.813, 0.102, 17.477]]}, "structure_after_r2SCAN": {"cell_angstrom": [10.5, 10.5, 31.0], "elements": "O O Si O O Si O Si Si O O O Si O O O O O O O O O O Si O O O O O Si Si O Si Si O O O O Si O O O O Si Si O Si Si Si O O Si Si O Si O O O Si O O O Si O Si O O Si O O O Si O O Hf O O O Hf O Hf O O O O O O Hf O O Hf O O O O O Hf O Hf O Hf O Hf O Hf Hf O Hf Hf Hf O Hf O O Hf O O Hf O Hf O Hf O O O O O O O O Hf Hf O Hf O O O O Hf O Hf O O O O Zr O O Zr O O Dy O O O Dy O O O O O Zr Dy O O Zr Dy Dy O O O Zr Dy O O Zr O", "tags": "101110010000011110111100011001100101111000100010100000101101001000011010121221211211122112111121122211222212222121212122112212211112111222211212111111111111111111111111111111111", "positions_angstrom": [[6.498, 6.788, 11.078], [4.267, 9.809, 8.911], [1.667, 1.156, 11.58], [8.728, 0.488, 12.814], [0.572, 2.099, 10.825], [1.011, 0.326, 6.864], [6.202, 9.382, 6.991], [7.386, 10.057, 12.787], [4.406, 6.244, 7.332], [1.91, 1.123, 5.762], [3.037, 5.492, 7.723], [6.726, 3.792, 5.303], [10.164, 8.204, 6.751], [1.165, 6.483, 10.055], [6.021, 0.459, 12.902], [1.008, 10.364, 12.218], [9.644, 4.226, 10.422], [7.624, 4.59, 7.721], [2.381, 8.675, 10.229], [7.577, 9.13, 11.475], [2.31, 2.092, 12.782], [2.777, 0.751, 10.472], [8.337, 10.475, 7.981], [10.288, 6.881, 9.292], [7.386, 8.302, 9.03], [1.741, 3.952, 9.429], [7.311, 9.116, 14.115], [5.408, 3.419, 7.585], [9.9, 5.67, 8.287], [2.336, 7.214, 10.938], [5.143, 6.406, 11.935], [10.489, 1.35, 7.569], [3.357, 1.663, 6.289], [0.69, 3.724, 10.626], [8.288, 2.269, 6.649], [1.19, 4.298, 12.076], [3.81, 6.514, 10.945], [9.311, 4.208, 15.744], [7.64, 7.814, 10.544], [9.252, 4.658, 5.799], [2.946, 2.609, 7.57], [0.332, 9.541, 6.138], [4.95, 7.381, 13.225], [2.288, 4.052, 7.898], [7.985, 3.82, 6.331], [8.599, 2.178, 9.285], [8.297, 3.331, 10.347], [4.647, 9.438, 7.37], [2.768, 10.004, 9.439], [0.233, 6.815, 6.116], [1.908, 10.267, 8.088], [6.268, 4.406, 8.574], [8.918, 1.454, 7.888], [4.84, 5.424, 5.967], [1.257, 3.253, 13.338], [10.433, 8.205, 8.365], [1.831, 7.364, 12.451], [6.8, 3.939, 10.02], [7.622, 9.087, 7.644], [9.126, 7.129, 10.429], [4.16, 0.255, 6.517], [5.475, 5.844, 8.541], [8.79, 2.06, 13.098], [4.175, 7.852, 7.123], [10.364, 5.351, 6.754], [8.543, 8.26, 6.592], [1.026, 4.237, 6.897], [8.38, 5.388, 16.344], [5.284, 4.915, 12.612], [4.233, 2.712, 5.373], [8.016, 2.796, 11.851], [5.255, 3.833, 5.988], [0.226, 6.397, 19.939], [6.603, 0.84, 25.536], [0.756, 2.608, 21.193], [6.606, 4.339, 25.546], [1.352, 0.838, 25.536], [0.172, 9.182, 19.581], [2.647, 9.58, 25.167], [10.024, 8.522, 14.294], [5.274, 5.927, 21.027], [9.373, 2.587, 23.777], [2.743, 10.467, 20.665], [8.793, 0.401, 15.949], [10.148, 2.234, 17.244], [9.044, 7.839, 25.588], [6.651, 6.086, 23.584], [1.522, 6.204, 21.526], [5.206, 7.765, 21.866], [6.648, 9.589, 23.579], [8.862, 7.237, 20.787], [0.129, 0.819, 21.926], [0.539, 4.462, 21.944], [7.423, 5.706, 20.739], [6.652, 2.596, 23.582], [3.18, 5.53, 20.643], [7.775, 3.923, 19.76], [1.4, 6.084, 23.584], [2.65, 2.583, 25.17], [6.604, 7.841, 25.538], [1.067, 9.538, 21.361], [8.254, 8.985, 21.296], [7.899, 9.586, 25.163], [4.12, 9.582, 23.777], [-0.014, 0.837, 24.063], [7.9, 2.585, 25.167], [6.996, 2.265, 20.589], [7.9, 6.086, 25.169], [2.648, 6.081, 25.172], [-0.015, 7.836, 24.063], [3.793, 7.833, 25.594], [4.913, 2.564, 20.881], [3.798, 4.332, 25.596], [5.138, 4.208, 21.997], [5.234, 7.834, 24.066], [0.072, 7.768, 21.982], [4.122, 6.084, 23.784], [5.998, 10.587, 17.881], [1.351, 7.833, 25.539], [-0.012, 4.337, 24.067], [3.998, 9.742, 18.558], [7.281, 0.142, 20.912], [9.044, 0.834, 25.588], [9.371, 9.588, 23.771], [7.005, 5.889, 15.621], [3.792, 0.828, 25.59], [1.402, 2.593, 23.583], [2.803, 2.606, 20.61], [8.246, 0.404, 19.036], [5.291, 0.61, 21.663], [2.728, 1.166, 18.968], [5.239, 4.336, 24.07], [4.63, 7.79, 16.095], [4.276, 9.079, 20.605], [4.751, 1.646, 18.941], [4.124, 2.586, 23.783], [1.398, 9.584, 23.58], [9.048, 4.335, 25.59], [5.234, 0.834, 24.064], [2.532, 8.049, 21.184], [8.676, 8.89, 15.725], [1.355, 4.336, 25.545], [0.946, 5.4, 17.509], [9.372, 6.086, 23.78], [4.745, 10.604, 16.27], [0.979, 3.653, 16.694], [5.093, 3.506, 15.079], [7.727, 2.474, 14.257], [10.108, 0.245, 18.275], [2.726, 9.309, 14.736], [6.13, 9.609, 19.702], [3.043, 5.874, 18.486], [10.179, 9.065, 17.072], [9.554, 3.35, 20.169], [4.614, 5.407, 17.099], [4.968, 5.766, 14.928], [0.776, 1.43, 19.478], [2.074, 7.716, 17.778], [7.819, 4.739, 17.778], [6.951, 8.993, 16.94], [2.668, 3.087, 17.66], [8.387, 2.287, 16.238], [5.726, 2.801, 13.26], [6.749, 1.961, 17.263], [4.822, 7.157, 19.35], [-0.006, 7.312, 18.111], [6.292, 7.036, 17.737], [4.926, 3.278, 17.337], [5.508, 4.188, 19.474], [8.501, 7.396, 18.88], [10.269, 2.548, 13.479], [3.016, 9.22, 16.843], [5.087, 9.264, 14.541], [9.175, 6.806, 16.462], [1.676, 3.818, 14.762], [1.215, 8.896, 13.521], [1.796, 0.241, 17.396]]}, "notes_on_the_results": {"known_limit": "Where our DFT code holds a lanthanide's 4f shell in the core, it uses pslibrary's PAW files with an added f projector. That projector was set by agreement with VASP, so a repeat in VASP isn't wholly independent. "}, "run_times": ["melt and quench of 2 cells with the learned potential PET-MAD, 64 runs (177 atoms): 2,281 to 5,021 s each on 4 vCPUs (AMD EPYC, Intel Xeon).", "r²SCAN relaxation in our DFT code, 128 runs (177 atoms): 111 to 1,542 s each on 16 vCPUs (AMD EPYC, Intel Xeon).", "HSE06 single point in our DFT code, 4 runs (177 atoms): 526 to 774 s each on 16 vCPUs (AMD EPYC)."]}